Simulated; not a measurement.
{"formula": "Rb3SiS3", "space_group": "C2/m", "property": "refractive index and optical absorption", "method": {"name": "r²SCAN+rVV10 by independent particles, moved to HSE06's gap, without excitons, local fields, phonons or spin–orbit coupling", "program": "dft", "known_error": "In our tests on 54 crystals with direct gaps over 1.2 eV, it missed the refractive index measured below the gap by 3% on average, while Abbe numbers were about a quarter too high, and absorption near the edge was often only half the measured."}, "notes": ["The onsets share the error of HSE06's gap. In our tests on 150 semiconductors to which it gave 1 to 4 eV, HSE06 missed the measured gap by 0.3 eV on average, and was up to about 1 eV too narrow in ionic ones.", "Coordinates of k are in the reciprocal axes of the conventional cell.", "The remaining notes are on the crystal's structure and ground state.", "The gap in r²SCAN+rVV10 is typically 20 to 30% too narrow, by our tests."], "values": {"refractive_index_at_long_wavelengths": 1.92, "electronic_permittivity": 3.69, "refractive_index_at_589_nm": 1.98, "refractive_index_at_589_nm_by_polarisation": {"at 45° from c": 1.96, "at 20° from a": 1.99, "along b": 2.0}, "birefringence_at_long_wavelengths": 0.046, "birefringence_at_589_nm": 0.049, "abbe_number": 20, "onset_of_direct_absorption_at_1_per_μm_eV": 3.97, "onset_above_band_gap_eV": 0.25, "onset_of_direct_absorption_at_10_per_μm_eV": 4.5, "direct_absorption_at_589_nm_per_μm": 0, "efficiency_of_an_ideal_solar_cell_0.5_μm_thick_by_direct_absorption_percent": 0.0}, "structure": {"cell": {"a": 8.873, "b": 12.675, "c": 8.246, "beta": 115.83}, "sites": [["Rb", "4e", 0.25, 0.25, 0], ["Rb", "4h", 0, 0.171, 0.5], ["Rb", "4i", 0.2747, 0, 0.314], ["Si", "4i", 0.3873, 0, 0.8503], ["S", "4i", 0.1492, 0, 0.861], ["S", "8j", 0.0933, 0.3616, 0.2894]], "relaxed_in": "r²SCAN+rVV10", "starting_structure": "a calculated one, made by putting other elements into a structure from the Materials Project or the Crystallography Open Database and relaxing it with the learned potential PET-OMat"}, "ground_state": {"method": "r²SCAN+rVV10", "program": "dft", "energy_above_hull_meV_per_atom": 0, "magnetic_order": "none"}, "notes_on_the_results": {"notes": ["Every transition is moved up by 0.60 eV, which makes the least direct gap 3.95 eV, as in HSE06. The band gap in HSE06 is 3.72 eV, and without phonons nothing is absorbed between the two.", "The transition across r²SCAN+rVV10's least direct gap, at a point near k = (0.18, 0, 0.26), is weak: its Kane energy 2|p|²/m is 0.96 eV, as a mean over polarisations. The first transition at that point whose mean Kane energy is 1 eV or more lies 0.85 eV higher.", "Some polarisation reaches 1 per μm at 3.95 eV, and at 4.36 eV all of them do, a spread of 0.41 eV. The first polarisation lies at 42° from c and the last along b, 90° apart.", "Up to 11 eV, the mean ε₂, smoothed by 0.1 eV, has peaks of 4.0 at 6.4 eV and 5.6 at 7.7 eV."]}, "run_times": {"this_property": ["HSE06 single point with band energies (14 atoms, 18 k-points, bands at 8 k-points): 16 s on 16 vCPUs (AMD EPYC).", "r²SCAN+rVV10 single point with independent-particle optics (14 atoms, 45 k-points, 123 bands, k·p interpolation between the k-points): 59 s on 4 vCPUs (AMD EPYC).", "r²SCAN+rVV10 single point with independent-particle optics (14 atoms, 45 k-points, 1 k-point for the optics, 31 empty bands): 29 s on 4 vCPUs (AMD EPYC).", "Together these used 10 vCPU-minutes."]}}